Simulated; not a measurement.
{"formula": "SrSi", "space_group": "Cmcm", "property": "Bader charges", "method": {"name": "r²SCAN, with Bader's analysis of the density", "program": "our DFT code", "known_error": "In our tests on over 100 crystals, our DFT code's and VASP's mean charges of an element differed by 0.01 e in the median, and by about 0.3 e at most, in perchlorates, where our DFT code's match a calculation with all the electrons."}, "notes": ["A Bader charge is not an oxidation state: in a salt it's usually smaller, and in an alloy it also counts how the atoms share the space.", "Our own script averages the atoms' charges, and gives any maximum of the density on a bond between two like atoms of a non-metal or metalloid to those atoms.", "Electrons between the atoms, as in an electride, count as an atom's unless the density has a maximum there.", "The remaining notes are on the crystal's structure and ground state.", "A crystal with this formula and space group has been made, but this one began from another, predicted structure, and needn't have the same arrangement of atoms."], "structure": {"cell": {"a": 4.82, "b": 13.698, "c": 6.746}, "sites": [["Sr", "4c", 0, 0.0485, 0.25], ["Sr", "4c", 0, 0.7748, 0.25], ["Si", "8f", 0, 0.4139, 0.0697]], "relaxed_in": "r²SCAN", "starting_structure": "a calculated one from the Alexandria database"}, "values": {"mean_charges_e": {"Sr": 1.29, "Si": -1.29}, "mean_basin_volumes_Å3": {"Sr": 21.6, "Si": 34.1}}, "ground_state": {"method": "r²SCAN", "program": "our DFT code", "energy_above_hull_meV_per_atom": 20, "magnetic_order": "none"}, "notes_on_the_results": {"notes": ["The remaining notes are on the crystal's structure and ground state.", "The crystal lies 20 meV per atom above another structure of this formula, a measured one (COD 1538529) in space group Cmcm too but with its atoms arranged differently."]}, "run_times": {"this_property": ["Our DFT code, r²SCAN single point with Bader charges (8 atoms, 384 k-points): 39 s on 4 vCPUs (Intel Xeon)."]}}